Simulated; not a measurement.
{"film": "RuAl", "face": "RuAl(110)", "precursor": "RuCl4", "co_reactants": ["AlCl3", "H2"], "about": "A calculated cycle of thermal atomic layer deposition (ALD), in growth on one face of the film itself, so it says nothing of nucleation on another material. Its values are calculated, and use a measurement only where they say so. The precursor and the process may never have been tried, and volatility wasn't calculated. * marks an adsorbed species, (g) a gas and (s) a solid. Formulas show which atoms are joined, and no multiple bonds.", "caveat": "In rev-vdW-DF2's tests of this slab with Cl, CO and an adatom, a finer k-mesh than the energies' moved an energy of adsorption by up to 0.007 eV (0.4%), a wider cell (where the site was the same) by 0.01 eV (0.6%), and more held layers by 0.05 eV (2.7%), where the percentages are of those energies' mean size. The clean slab has no moment in rev-vdW-DF2, but r²SCAN+rVV10 has a magnetic state that is 1 meV an atom lower, which isn't used.", "series": ["Thermal ALD on RuAl(110) with AlCl3 and then H2, in which the metal's precursor changes", "Thermal ALD on RuAl(110) from RuCl4, in which the co-reactant changes", "Thermal ALD from RuCl4 and AlCl3 and then H2, in which the film or its face changes"], "conditions": "RuCl4 at 10 Pa for 2 s, then AlCl3 at 100 Pa for 10 s, then H2 at 100 Pa for 10 s, each followed by 5 s in vacuum. Single RuCl4 units are in equilibrium with larger molecules, which are taken to land as such units with no barrier. Single AlCl3 units are in equilibrium with larger molecules, which are taken to land as such units with no barrier.", "method": {"slab": "The slab was cut from the crystal at rev-vdW-DF2's lattice (a = 2.993 Å), and is 6.3 Å thick, with its lowest 50% of atoms held and Al and Ru outermost. In rev-vdW-DF2 its surface energy is 42% above that of the lowest face that was tried, (100), at chemical potentials midway between those of the film's equilibria with its two neighbouring solids.", "dft": "Plane-wave PAW DFT in our DFT code. Each adsorbed fragment and each step was calculated alone on a slab about 11 to 14 Å wide. Learned potentials proposed poses and paths, and rev-vdW-DF2 gave the structures and the adsorbates' harmonic vibrations. r²SCAN+rVV10, optB88-vdW and RPBE are single points on those. optB88-vdW is close kin to rev-vdW-DF2, so their agreement shows little. RPBE has no dispersion, and can leave a molecule unbound on those structures, which acts as a false barrier to its landing, so its kinetics means little for bulky precursors. r²SCAN+rVV10 would make this slab a magnet, so for states with a moment it ran without spin, and rev-vdW-DF2's change with spin was added. ", "network": "The steps were listed by rule: the loss of each ligand, the scissions of small fragments, chosen transfers of H and of ligands, and the ways to volatile products. A step outside that list may be faster. A metal complex or silane that any of our cycles doses is taken only in the pose in which it lands, even where a step makes it on the face. Some have a form that is lower by 0.2 to about 2 eV, so such a step can be far too slow. The co-reactant by itself runs on all this cycle's steps, which depend on the precursor's ligands, so its own deposit, and whether growth counts as self-limited, can differ greatly between cycles on one face.", "rates": "Harmonic transition-state theory, on the adsorbates' own modes less a saddle's lowest, with those under 50 cm⁻¹ raised to that, and ideal gases with their full entropy. There's no tunnelling, and equivalent paths count once. Diffusion and a molecule's landing in its adsorbed state are assumed to have no barrier. An atom joins or leaves a solid, with no barrier, as a bare adatom. On a flat face a lone one usually lies well above the solid, so the last ligand may leave more easily at a real step or island. A metal atom can also do so with one of the face's O, as at a kink, and in a further run with one halogen. Either can give etching, which may or may not be real. Where DFT's layers of a compound film's own elements, or of Al or Zn, gather into islands, atoms also pass straight between those and the solids, which can speed etching as well as growth, though a step's values are a lone adatom's. Other atoms first have to leave theirs.", "simulation": "Our own mean-field rate equations, with 15 sites a nm² and nothing fitted to measurements, ran from the clean face for up to 100 cycles. Residues can go on building up for thousands, so even a growth that isn't marked as still changing may later fall, or stop. By-products never return, one with a metal, Si or B but no C or H leaves no faster than its vapour pressure in that functional allows (where it isn't also a reactant, and the calculated solids and 100 Pa of O2 can make it up; RPBE's is often many powers of ten above the others', and can give false etching), and the face keeps its structure. In a cycle, residues stay on top and block the face, and a solid that their chemical potentials favour is only noted. The precursor was also run by itself, on the steps that all its cycles on this face share, and once more with its metal's carbides, nitrides, oxides and phosphides free to grow and one atomic layer of the film within reach. Any carbon of its own can also become graphite, with no barrier, in a third such run, and in no other. In those three its own O, and its N except on a nitride, are crowded as its other fragments are. No other solid has a surface of its own, so the model can miss the growth of an oxide that ends a real window. The cycles ended sooner only where they repeated exactly, or were very slow to integrate. Any others are marked as still changing if their deposit varied by over 5% plus 0.005 atoms a nm² in the last 30, unless they swing. A swing's mean can depend on the time steps. The metal and each calculated compound of the film's two elements can grow, with no barrier to nucleation or to mixing, though a bare metal atom reaches a compound only through its pure solid, and one atomic layer of the earlier film can react in each cycle, or in the whole of a reactant's run by itself. Many windows rest on that depth. Bare foreign adatoms that are under 1e-20 a site name no solid, unless the face also holds islands of them, or bare carbon chains. A gas whose solids weren't calculated is assumed to have another halide's vapour pressure: RuCl3 takes RuI3's. In rev-vdW-DF2 at 300 °C, 37 pairs of one metal's like chlorides, bromides and iodides, of which at least one was under 100 Pa, differed by a mean 0.8 powers of ten (6% of the free energy of vaporisation), and Mo's and Rh's fluorides by up to 4.", "crowding": "A fragment's binding weakens as in DFT's layers of it, or of one with the same two or more atoms other than H, and steeply beyond the densest, which a small cell can make too sharp for a large ligand. Any other, and NH3, is raised by the layer's spreading pressure times its van der Waals footprint, and if it's volatile by at most its binding. Any attraction in DFT's layers is left out, unless single atoms gather into islands. A gas with a calculated vapour pressure counts as volatile above 1e-4 Pa, a sharp switch that can itself start or stop the growth. Only this cycle's own layers lend their curves, so another cycle on this face may crowd the same fragment differently. A molecule that may lie on top of the layer takes almost no room, so one that evaporates slowly can pile up past a layer. A metal complex's saddle is raised as its reactants are, and any other by the mean of its two sides. There are no hydrogen bonds between unlike species, so NH3 and H2O are hindered too much. In 5678 of our rev-vdW-DF2 calculations of a fragment or a saddle in a layer of another, made after this rule was chosen, the mean rise was 0.52 eV, and 0.80 eV by this rule, whose mean error was 0.50 eV (77% of the rises' mean size). 40% of those layers were of O, CO, Cl or F, and 75% on pure metals. A full layer can jam, since a step's products need their whole size in it, which can give a false lack of growth. Growth can be very sensitive to those sizes: making one residue 7% smaller cut one cycle's a hundredfold, and giving fragments that differ only in H their own sizes, in place of one, moved some onsets by over 200 K, in several functionals alike. The model also assumes that H crowds only H, that bare metal atoms crowd only each other, that a co-reactant's own O, N, halogen, Si, B, Al or Zn species crowd only each other (but for O beside a halide or oxide precursor), and that all the rest crowd each other. In DFT's layers those groups do crowd each other. The assumption stands in for a real layer's defects and for reactions on top of it, so the groups' amounts can add up to more than a real face holds. One further run has a single group."}, "checks_against_measurements": ["This model missed our pass mark against published processes (70% of each outcome right, and temperatures within 50 K, better than guessing their median and 75% in order). So did an earlier version, whose cases guided its changes. It ran at its own doses, on flat faces, and is fitted to no case, but wasn't built blind to any. Growth counted, self-limited or not, at any temperature that the paper tried, unless one foreign solid stayed favoured. The figures are rev-vdW-DF2's. Its new cases are too few for a pass. Of 6 processes that grew the metal, it grew it in 3, but all of those are just old cases with one more dose. In 6 that grew an oxide or a nitride, it grew no metal, but nothing else either. For 7 precursors, its temperatures of decomposition were a mean 219 K from the published ones (42% of the absolute temperature; +162 K with its sign), or 120 K (23%; +40 K) if their carbon can become graphite, against 85 K for guessing their median. Many of the published ones are only upper bounds, and one is disputed. On the old cases, which are no test of the changes, it grew the metal in 19 of the 24 that did (RPBE in 4, and rev-vdW-DF2 in 2 if every adsorbate crowds every other), and wrongly in 3 of the 11 that didn't. It was off by 78 K (16%; +58 K) in 18 lowest reported temperatures of growth, against 47 K for guessing, and by 267 K (50%; +255 K) in 8 of decomposition, or 126 K (24%; +37 K) with graphite, against 86 K. Temperatures outside 50 to 650 °C count as those ends, and without graphite 9 of the 15 precursors didn't decompose below 650 °C. Most of the processes that grew the metal burn the ligands of Ru, Rh or Ir, and none confirms the model's growth from a chloride, or of a silicide or an aluminide.", "The model also missed our pass mark on published processes for Co, Cu, Ni, Pt, W and four nitrides, with no silicide or aluminide among them. They were listed beforehand, but the model was then changed after runs on closely related cycles, and a few weren't calculated. In rev-vdW-DF2 it grew the metal in 13 of 15 that did (7 if every adsorbate crowds every other, and 4 in RPBE), though two of those were only a Cu precursor's own decomposition. The count stayed at 13 until more of nitrogen's steps were added, which made it 14, but that came after these results had been seen, so the gain is no test. It grew the metal in just 2 of 12 more that had been set aside as poorer tests. It grew a conducting nitride in 2 of 10 that did, and only from 450 °C. Of 28 that gave an oxide, another nitride or nothing, it wrongly grew the conductor in 11 (4 with that crowding), and nothing in 14. With O₂ or O₃ as the only co-reactant, all 12 processes of Co, Cu, Ni and W really gave oxides, but it gave the metal in 7. It was off by a mean 122 K (23% of the absolute temperature; +89 K with its sign) in 11 lowest reported temperatures of growth, most of all on the nitrides, against 79 K for guessing their median. In 11 temperatures of decomposition, many only bounds and none on Cu or Ni, it was off by 264 K (51%; +264 K), or 135 K (26%; +84 K) with graphite, against 66 K. Those figures count as 650 °C the 2 that didn't grow below that, and the 7 that didn't decompose (1 with graphite).", "Against the tabulated enthalpies of 26 whole reactions of 12 precursors (halides, carbonyls and RuO₄), for each molecule of precursor, the mean absolute error was 1.57 eV (47% of the mean size) in rev-vdW-DF2, 1.59 (47%) in r²SCAN+rVV10, 1.94 (57%) in optB88-vdW and 1.76 (52%) in RPBE. Every one was too far uphill in every method, so the methods' spread doesn't show this error. VASP repeated three of them in all but RPBE, and was a further 0.05 to 0.36 eV uphill (2% to 13% of the error). In rev-vdW-DF2, 93 differences between them of over 0.3 eV (5.1 on average) were 15% off, and 95% had the right sign. So rev-vdW-DF2 missed our pass mark (0.5 eV and 15%). For 3 that burn two precursors' ligands, the mean absolute error was 5.53 eV (8.9% of the mean size) in rev-vdW-DF2, 4.46 (7.1%) in r²SCAN+rVV10, 5.67 (9.1%) in optB88-vdW and 4.88 (7.8%) in RPBE. So rev-vdW-DF2 missed our pass mark (the same).", "Against 15 barriers of small molecules on Ru, Rh, Ir and NiAl, derived from measurements (three are those of functionals that match molecular beams, one of them RPBE), the mean absolute error was 0.41 eV (46% of the mean size) in rev-vdW-DF2, 0.50 (55%) in r²SCAN+rVV10, 0.35 (39%) in optB88-vdW and 0.16 (18%) in RPBE. On average rev-vdW-DF2 put the 7 from the gas 0.56 eV (77%) too low, the 5 splittings on the surface 0.29 eV (31%) too low and the 3 recombinations 0.28 eV (22%) too high. In rev-vdW-DF2, 29 differences between them of over 0.2 eV (0.87 on average) were 58% off, and 86% had the right sign. So rev-vdW-DF2 missed our pass mark (0.2 eV and 25%, with differences under 50% off and 85% right in sign). RPBE met it. Trends between faces are barely tested. No measured case had a halogen, a precursor or a large ligand, or was on Mo or a silicide.", "Against 9 binding energies of H, O and small molecules on Ru, Rh and Ir, derived from measurements, the mean absolute error was 0.33 eV (29% of the mean size) in rev-vdW-DF2, 0.49 (43%) in r²SCAN+rVV10, 0.33 (29%) in optB88-vdW and 0.29 (25%) in RPBE. In rev-vdW-DF2, all of them were too strong. RPBE's error is mostly that of NH₃ and two alkanes, which it binds too weakly or not at all. In rev-vdW-DF2, 7 differences between them of over 0.2 eV (0.61 on average) were 25% off, and 100% had the right sign. So rev-vdW-DF2 missed our pass mark (0.2 eV and 25%, with differences under 50% off and 85% right in sign). Trends between faces are barely tested. No measured case had a halogen, a precursor or a large ligand, or was on Mo or a compound."], "this_network": {"fragments": 21, "steps": {"with a saddle": 22, "with an estimated top": 4, "dropped, since a fragment of theirs falls apart by itself": 2}, "layers": 5}, "how_steps_are_given": "Each functional's list is the reaction energy and the barrier (electronic, in eV), and log10 of the rate constant per second at 200, 300 and 400 °C. All are for the bare face, and count from reactants that lie apart, so crowding changes them. A rate is the constant times each reactant's coverage, and a landing's is for one site at its dose's pressure. The bonds and the prefactor are rev-vdW-DF2's, and the prefactor goes with the electronic barrier at 300 °C. The lists of fastest steps rank only scissions, chosen transfers and desorption, and not additions or most other reverse steps, which may be faster.", "cycle": {"simulation": "rev-vdW-DF2's at 225 °C", "outcome": "self-limited growth, off the film's composition", "its last cycle's balance for each Ru atom, to two figures, without traces but with side reactions, which an endless supply of gas can make huge": "0.97 RuCl4(g) + 1.4 H2(g) → Ru(s) + 0.65 Cl2(g) + 2.7 HCl(g)", "doubt": "For its gases to leave at 225 °C, the model's crowding has to weaken their binding: Cl2's by at least 2.9 eV. On a real face they may stay, or react in another way.", "route": "One closed route along that cycle's net flows, for one unit of Ru. Others run beside it, so its net reaction needn't be the balance. On balance this route takes up no AlCl3.", "net": {"reaction": "RuCl4(g) + 2 H2(g) → Ru(s) + 4 HCl(g)", "electronic energy, and free energy at 200, 300 and 400 °C with each gas at 1 bar, in eV": {"rev-vdW-DF2": [-1.92, -2.53, -2.66, -2.79], "r²SCAN+rVV10": [-1.86, -2.47, -2.6, -2.73], "optB88-vdW": [-1.63, -2.25, -2.38, -2.51], "RPBE": [-1.73, -2.34, -2.47, -2.6]}, "agreement": "The functionals agree on the sign at 300 °C, where they differ by up to 0.28 eV, or 11% of its mean size.", "by_other_methods": {"about": "Enthalpy at 298 K, partly from measurement. The gases and the solid's free atoms are in each method, in Gaussians, with rev-vdW-DF2's vibrations. The atoms condense by their elements' measured enthalpies of sublimation (CRC Handbook, 2000), and a compound forms from its elements in rev-vdW-DF2. It has no spin–orbit coupling, whose lowering of a heavy atom would put deposition further downhill. No rate or simulation uses it. Against the tabulated enthalpies of 12 reductions of gaseous halides and oxides by H₂, the mean absolute error was 0.46 eV (20% of the mean size) in ωB97M-V, 0.55 (23%) in ωB97M(2) and 0.35 (15%) in CCSD(T). So ωB97M-V missed our pass mark (0.5 eV and 15%). On the 26 reactions by which the slabs' methods were checked, the mean absolute error was 0.72 eV (21% of the mean size) in ωB97M-V, 0.85 (25%) in ωB97M(2) and 0.32 (9.4%) in CCSD(T). On the 3 that burn ligands, the mean absolute error was 1.68 eV (2.7% of the mean size) in ωB97M-V, 1.68 (2.7%) in ωB97M(2) and 0.32 (2.1%) in CCSD(T) (on the 1 that gave a value). No scored case had Rh or Ir.", "enthalpy_at_25_°C_eV": {"CCSD(T)": -2.94, "ωB97M-V": -3.01, "ωB97M(2)": -2.62}}}, "doses": [{"dose": "RuCl4", "sum": "RuCl4(g) → RuCl4*", "steps": [{"step": "RuCl4(g) → RuCl4*", "rev-vdW-DF2": [-5.91, 0.0, 3.7, 3.7, 3.6], "r²SCAN+rVV10": [-6.32, 0.0, 3.3, 3.7, 3.6], "optB88-vdW": [-5.86, 0.0, 3.7, 3.7, 3.6], "RPBE": [-4.04, 0.0, 3.7, 3.7, 3.6]}]}, {"dose": "H2", "sum": "RuCl4* + 2 H2(g) → Ru(s) + 4 HCl(g)", "steps": [{"step": "RuCl4* → RuCl3* + Cl*", "rev-vdW-DF2": [0.3, 0.51, 7.7, 8.6, 9.2], "r²SCAN+rVV10": [0.3, 0.47, 8.0, 8.9, 9.5], "optB88-vdW": [0.38, 0.5, 7.7, 8.6, 9.3], "RPBE": [0.44, 0.5, 7.8, 8.7, 9.3], "bonds_at_the_saddle": "Ru–Cl 3.01 Å", "log10_prefactor": 13.0}, {"step": "RuCl3* → RuCl2* + Cl*", "rev-vdW-DF2": [-0.45, 0.12, 11.4, 11.6, 11.7], "r²SCAN+rVV10": [-0.44, 0.17, 10.9, 11.2, 11.4], "optB88-vdW": [-0.47, 0.1, 11.6, 11.8, 11.9], "RPBE": [-0.59, 0.05, 12.2, 12.3, 12.3], "bonds_at_the_saddle": "Ru–Cl 3.06 Å", "log10_prefactor": 12.7}, {"step": "RuCl2* → RuCl* + Cl*", "rev-vdW-DF2": [-0.27, 0.41, 8.0, 8.8, 9.3], "r²SCAN+rVV10": [-0.23, 0.38, 8.4, 9.1, 9.6], "optB88-vdW": [-0.25, 0.41, 8.1, 8.8, 9.4], "RPBE": [-0.36, 0.39, 8.3, 9.0, 9.5], "bonds_at_the_saddle": "Ru–Cl 3.33 Å", "log10_prefactor": 12.4}, {"step": "H2(g) → H2*", "times": "2", "rev-vdW-DF2": [-0.78, 0.0, 5.8, 5.7, 5.7], "r²SCAN+rVV10": [-0.94, 0.0, 5.8, 5.7, 5.7], "optB88-vdW": [-0.69, 0.0, 5.8, 5.7, 5.7], "RPBE": [-0.56, 0.0, 5.8, 5.7, 5.7]}, {"step": "RuCl* → Ru* + Cl*", "rev-vdW-DF2": [0.26, 0.54, 6.6, 7.6, 8.3], "r²SCAN+rVV10": [0.22, 0.55, 6.5, 7.6, 8.3], "optB88-vdW": [0.29, 0.55, 6.6, 7.6, 8.3], "RPBE": [0.52, 0.76, 4.3, 5.7, 6.7], "bonds_at_the_saddle": "Ru–Cl 2.88 Å", "log10_prefactor": 12.4}, {"step": "H2* → 2 H*, with no saddle by assumption", "times": "2", "note": "Many starts of H2* fell apart as they relaxed on the learned potential PET-MAD, so the simulation lets it split and rejoin with no saddle, beside any path that has one. DFT didn't test that.", "reaction_energy_eV": {"rev-vdW-DF2": -0.52, "r²SCAN+rVV10": -0.66, "optB88-vdW": -0.5, "RPBE": -0.49}}, {"step": "Cl* + H* → HCl*", "times": "4", "rev-vdW-DF2": [1.66, 1.68, -3.8, -0.6, 1.6], "r²SCAN+rVV10": [1.85, 1.87, -5.9, -2.4, 0.1], "optB88-vdW": [1.62, 1.63, -3.4, -0.2, 2.0], "RPBE": [1.47, 1.49, -1.8, 1.0, 3.0], "bonds_at_the_saddle": "Cl–H 1.32 Å", "log10_prefactor": 14.1}, {"step": "HCl* → HCl(g)", "times": "4", "rev-vdW-DF2": [0.41, 0.41, 10.4, 11.0, 11.4], "r²SCAN+rVV10": [0.5, 0.5, 9.5, 10.2, 10.8], "optB88-vdW": [0.42, 0.42, 10.4, 11.0, 11.4], "RPBE": [-0.01, 0.0, 13.0, 13.1, 13.1], "log10_prefactor": 14.6}, {"step": "Ru* → Ru(s)", "reaction_energy_eV": {"rev-vdW-DF2": -1.53, "r²SCAN+rVV10": -1.58, "optB88-vdW": -1.46, "RPBE": -1.42}}]}]}, "competing_reactions": {"fastest_steps_of_each_reactant_and_ligand": {"RuCl4*": [{"step": "RuCl4* → RuCl3* + Cl*", "values": "as above"}, {"step": "RuCl4* + Al* → RuCl3* + AlCl*", "rev-vdW-DF2": [-0.03, 0.63, 7.2, 8.3, 9.1], "r²SCAN+rVV10": [-0.06, 0.66, 6.9, 8.1, 8.9], "optB88-vdW": [0.0, 0.68, 6.7, 7.9, 8.8], "RPBE": [-0.3, 0.8, 5.3, 6.8, 7.8], "bonds_at_the_saddle": "Ru–Cl 2.66 Å, Cl–Al 2.54 Å", "log10_prefactor": 13.8}, {"step": "RuCl4* + AlCl2* → AlCl3* + RuCl3*", "note": "Its top is the highest of several saddles.", "rev-vdW-DF2": [0.29, 0.8, 5.0, 6.4, 7.5], "r²SCAN+rVV10": [0.26, 0.85, 4.4, 6.0, 7.1], "optB88-vdW": [0.31, 0.74, 5.6, 7.0, 7.9], "RPBE": [0.42, 0.97, 3.1, 4.9, 6.2], "bonds_at_the_saddle": "Ru–Cl 3.31 Å, Cl–Al 2.23 Å", "log10_prefactor": 13.5}, {"step": "RuCl4* → RuCl4(g)", "rev-vdW-DF2": [5.91, 5.91, -43.6, -32.8, -25.3], "r²SCAN+rVV10": [6.32, 6.32, -48.0, -36.4, -28.3], "optB88-vdW": [5.86, 5.86, -43.0, -32.4, -24.9], "RPBE": [4.04, 4.04, -23.7, -16.4, -11.3], "log10_prefactor": 19.1}], "AlCl3*": [{"step": "AlCl3* → AlCl2* + Cl*, with no saddle by assumption", "note": "Many starts of AlCl3* fell apart as they relaxed on the learned potential PET-MAD, so the simulation lets it split and rejoin with no saddle, beside any path that has one. DFT didn't test that.", "reaction_energy_eV": {"rev-vdW-DF2": 0.0, "r²SCAN+rVV10": 0.04, "optB88-vdW": 0.06, "RPBE": 0.02}}, {"step": "AlCl3* → AlCl2* + Cl*", "rev-vdW-DF2": [0.0, 0.11, 11.6, 11.8, 11.9], "r²SCAN+rVV10": [0.04, 0.11, 11.6, 11.8, 12.0], "optB88-vdW": [0.06, 0.12, 11.4, 11.7, 11.8], "RPBE": [0.02, 0.17, 10.9, 11.2, 11.5], "bonds_at_the_saddle": "Al–Cl 2.43 Å", "log10_prefactor": 12.8}, {"step": "RuCl4* + AlCl3* → AlCl4* + RuCl3*", "note": "Its top isn't a converged saddle, but is held where a learned potential's was. In DFT further bonds parted beyond its top.", "rev-vdW-DF2": [0.87, 0.87, 4.5, 6.2, 7.4], "r²SCAN+rVV10": [0.97, 0.97, 3.4, 5.1, 6.3], "optB88-vdW": [0.83, 0.83, 4.8, 6.3, 7.3], "RPBE": [0.84, 1.09, 1.8, 3.8, 5.2], "log10_prefactor": 13.8}, {"step": "AlCl3* → AlCl3(g)", "rev-vdW-DF2": [2.3, 2.3, -7.3, -3.2, -0.4], "r²SCAN+rVV10": [2.6, 2.6, -10.5, -5.9, -2.7], "optB88-vdW": [2.28, 2.28, -7.1, -3.1, -0.3], "RPBE": [1.22, 1.22, 4.2, 6.3, 7.7], "log10_prefactor": 17.0}], "H2*": [{"step": "H2* → 2 H*", "rev-vdW-DF2": [-0.52, 0.02, 13.0, 13.1, 13.1], "r²SCAN+rVV10": [-0.66, 0.01, 13.0, 13.1, 13.1], "optB88-vdW": [-0.5, 0.03, 13.0, 13.1, 13.1], "RPBE": [-0.49, 0.02, 13.0, 13.1, 13.1], "bonds_at_the_saddle": "H–H 1.18 Å", "log10_prefactor": 13.2}, {"step": "H2* → H2(g)", "rev-vdW-DF2": [0.78, 0.78, 6.4, 7.8, 8.7], "r²SCAN+rVV10": [0.94, 0.94, 4.7, 6.4, 7.5], "optB88-vdW": [0.69, 0.69, 7.4, 8.6, 9.4], "RPBE": [0.56, 0.56, 8.7, 9.7, 10.4], "log10_prefactor": 14.7}]}, "the_precursor_alone": {"about": "One dose and purge of the precursor on the clean face at 400 °C, in rev-vdW-DF2's simulation.", "gases_given_off_less_taken_up_per_nm2": {"Cl2(g)": 24, "RuCl4(g)": -20, "AlCl3(g)": 7.5, "RuCl3(g)": 0.031}, "left_on_each_nm2": {"Cl*": 8.1}, "doubt": "For its gases to leave at 400 °C, the model's crowding has to weaken their binding: Cl2's by at least 2.3 eV. On a real face they may stay, or react in another way.", "one_of_its_routes": "RuCl4(g) → Ru(s) + 2 Cl2(g)", "steps": [{"step": "RuCl4(g) → RuCl4*", "values": "as above"}, {"step": "RuCl4* → RuCl3* + Cl*", "values": "as above"}, {"step": "RuCl3* → RuCl2* + Cl*", "values": "as above"}, {"step": "RuCl2* → RuCl* + Cl*", "values": "as above"}, {"step": "RuCl* → Ru* + Cl*", "values": "as above"}, {"step": "2 Cl* → Cl2(g)", "times": "2", "note": "No minimum was found for Cl2*, whose pieces stand for it.", "rev-vdW-DF2": [4.57, 4.57, -32.3, -24.0, -18.1], "r²SCAN+rVV10": [5.01, 5.01, -37.1, -27.9, -21.5], "optB88-vdW": [4.54, 4.54, -32.1, -23.8, -18.0], "RPBE": [3.67, 3.67, -22.8, -16.1, -11.4], "log10_prefactor": 16.2}, {"step": "Ru* → Ru(s)", "values": "as above"}]}, "by_thermodynamics": {"about": "Each reactant's most favourable overall reaction by itself or with the film, whatever its rate, among the calculated solids and this network's gases, by rev-vdW-DF2's free energy at 300 °C.", "RuCl4": {"reaction": "4/3 RuAl(s) + RuCl4(g) → 7/3 Ru(s) + 2/3 [AlCl3]2(g)", "electronic energy, and free energy at 200, 300 and 400 °C with each gas at 1 bar, in eV": {"rev-vdW-DF2": [-5.09, -4.75, -4.68, -4.62], "r²SCAN+rVV10": [-5.11, -4.77, -4.71, -4.64], "optB88-vdW": [-5.15, -4.8, -4.74, -4.68], "RPBE": [-4.5, -4.16, -4.1, -4.03]}, "agreement": "The functionals agree on the sign at 300 °C, where they differ by up to 0.64 eV, or 14% of its mean size."}, "AlCl3": {"reaction": "AlCl3(g) → 1/2 [AlCl3]2(g)", "electronic energy, and free energy at 200, 300 and 400 °C with each gas at 1 bar, in eV": {"rev-vdW-DF2": [-0.63, -0.22, -0.14, -0.06], "r²SCAN+rVV10": [-0.72, -0.3, -0.23, -0.15], "optB88-vdW": [-0.65, -0.24, -0.16, -0.08], "RPBE": [-0.46, -0.05, 0.03, 0.11]}, "agreement": "The functionals disagree on the sign at 300 °C, where they differ by up to 0.26 eV, or 186% of its mean size."}, "H2": "none"}, "decomposition_in_the_gas": {"method": "Single points in Gaussian bases in our DFT code, on PBE0-D3(BJ) structures, for the single steps that a search with the learned potential OrbMol-v2 found likeliest. Saddles have transition-state theory's rates, and bonds that break without one a ceiling, from rejoining at every collision. The rates are for 10 Pa of the vapour in 100 Pa of N2, and are forward ones alone, so less is lost where the products rejoin. Surfaces, chains and routes of several steps aren't counted, and can be far faster. Against 5 measured rates of silanes' and aluminium alkyls' eliminations at high pressure, the rates were off by a mean factor of 18.1 in ωB97M-V, 19.8 in PBE0-D3(BJ) and 86.0 in r²SCAN-D4. As free-energy barriers, in ωB97M-V, 8 differences between them of over 0.2 eV (0.68 on average) were 29% off, and 100% had the right sign. So ωB97M-V missed our pass mark (tenfold, with differences under 50% off and 85% right in sign). No transition metal's rate was checked, nor the slowing at low pressure. These rates aren't in the simulation.", "RuCl4": {"fastest_at_400_°C": "RuCl4 → RuCl3 + Cl", "doubts": ["Some of these results are doubtful; see the notes after them."], "log10 of a ceiling on the calculated channels' forward rate per second at 200, 300 and 400 °C": {"ωB97M-V": [-10.2, -6.2, -3.5], "PBE0-D3(BJ)": [-10.6, -6.5, -3.8], "r²SCAN-D4": [-12.3, -7.9, -4.9], "ωB97M(2)": [-12.5, -8.1, -5.0], "CCSD(T)": [-9.8, -5.9, -3.2]}, "notes_on_the_results": {"doubts": ["The fastest channel, RuCl4 → RuCl3 + Cl, needs a change of spin, so its real rate may be lower by many powers of ten."]}}, "AlCl3": {"fastest_at_400_°C": "AlCl3 → AlCl2 + Cl", "log10 of a ceiling on the calculated channels' forward rate per second at 200, 300 and 400 °C": {"ωB97M-V": [-40.4, -30.4, -24.0], "PBE0-D3(BJ)": [-38.6, -28.8, -22.6], "r²SCAN-D4": [-38.8, -29.1, -22.9], "ωB97M(2)": [-39.3, -29.6, -23.4], "CCSD(T)": [-39.3, -29.6, -23.4]}, "notes_on_the_results": {"doubts": ["The splitting of Al2Cl6 isn't counted as decomposition. In ωB97M-V, 0.134% of the formula units in 10 Pa are single AlCl3 at 100 °C, and 99.8% at 400 °C. The total lacks their reactions with each other, and the oligomers' own channels."]}}, "H2": {"fastest_at_400_°C": "H2 → 2 H", "log10 of a ceiling on the calculated channels' forward rate per second at 200, 300 and 400 °C": {"ωB97M-V": [-39.8, -31.6, -25.8], "PBE0-D3(BJ)": [-38.0, -30.1, -24.5], "r²SCAN-D4": [-39.4, -31.3, -25.6], "ωB97M(2)": [-39.8, -31.6, -25.8], "CCSD(T)": [-40.2, -31.9, -26.1]}}}}, "simulated_growth": {"about": "Simulated every 25 °C. Growth is the metal's atoms a nm² in the last cycle, and counts from 0.15. It's unlimited, as in chemical vapour deposition, if it's over 30 or if a dose of the precursor by itself still deposits over a quarter as much after 200 to 1,900 s of it, on the shared steps, which lack any traps or routes that this cycle's add. That deposit may then still be changing, by tenfold or more. What one reactant deposits otherwise is named at about that share, and etching is a net loss of the metal. Such rates assume an endless supply of gas. Self-limited growth needn't be saturated, since the cycle may clear the residues that stop a reactant by itself. A window is where growth is self-limited, the metal's share of the deposit is within 9 at.% of the film's, the precursor doesn't go on depositing with its residues, and no foreign solid is named. One is named only if it's favoured at the end of every dose (in unlimited growth, of the precursor's), among the elements and the incomplete set of compounds, nearly all binary, that were calculated. The face also has to hold over one atom a nm² of each of its foreign elements, even if only in whole ligands, so a solid may be favoured within a window too. Of several, the one that gains most for each of its atoms is named, though another may be more stable. All four functionals put every checked deposition from a halide, a carbonyl or RuO4 too far uphill, by about half of its enthalpy's mean size, so a lack of growth, or etching, may be false even where they agree.", "doubt": "Any metal from the precursor by itself grows at this compound face's rates, though it would soon cover the face, so such growth may be false. RuCl3 (which is assumed to be as volatile as RuI3) leaves as fast as its vapour pressure in the model allows at 400 to 600 °C in rev-vdW-DF2; 350 to 600 °C in r²SCAN+rVV10; 425 to 650 °C in optB88-vdW. That rate is an upper bound, and the pressure can be several powers of ten off, so any etching, onset or end of growth there is unsure. Each functional takes free RuCl4 at its own lowest spin, with 0 unpaired electrons in rev-vdW-DF2, but 4 in r²SCAN+rVV10. On the face they all began from rev-vdW-DF2's spin, so one that favours another may bind it too weakly, by up to several tenths of an eV. Growth counts as self-limited at 500 to 625 °C in r²SCAN+rVV10, though it's unlimited at a lower temperature. Only thresholds tell the two apart, so it may still rise in step with the dose. ", "rev-vdW-DF2": {"outcomes": {"50 to 150 °C": "no growth of RuAl", "175 to 275 °C": "self-limited growth, off the film's composition", "300 to 650 °C": "unlimited growth, off the film's composition"}, "°C": [100, 150, 200, 250, 300, 350, 400], "Ru in a cycle": [0, 0.083, 2.6, 4.4, 5.0, 6.2, 15], "Al in a cycle": [0, 0, 0, 0, 0.015, 0.24, 0.17], "Ru from the precursor alone": [0, 0, 0.011, 0.28, 1.5, 2.7, 12], "at_150_°C_where_the_cycles_give_no_growth": {"left_on_each_nm2": {"RuCl4*": 3.2, "AlCl4*": 3.1, "H*": 2.1}, "most_limiting_step": "Cl* + H* → HCl*, in the dose and purge of H2. Its barrier on the bare face is 1.68 eV. Made ten times faster both ways, it raises the growth a few cycles later from 0.083 to 0.85, the most of 10 tried that pile up no residue. Over the last 20 of 200 more cycles the mean growth is 0.85 with that haste, and 0.083 without."}}, "r²SCAN+rVV10": {"outcomes": {"50 to 175 °C": "no growth of RuAl", "200 to 375 °C": "self-limited growth, off the film's composition", "400 to 475 °C": "unlimited growth, off the film's composition", "500 to 625 °C": "self-limited growth, off the film's composition", "650 °C": "unlimited growth, off the film's composition"}, "°C": [100, 150, 200, 250, 300, 350, 400], "Ru in a cycle": [0, 0, 1.8, 1.9, 3.1, 3.5, 4.5], "Al in a cycle": [0, 0, 0, 0, 0.018, 0.3, 0.53], "Ru from the precursor alone": [0, 0, 0, 0.013, 0.14, 0.82, 1.1], "still_changing_in_the_last_cycle": "75 °C", "at_175_°C_where_the_cycles_give_no_growth": {"left_on_each_nm2": {"H*": 7.8, "RuCl4*": 3.3, "AlCl4*": 3.1}, "most_limiting_step": "Cl* + H* → HCl*, in the dose and purge of H2. Its barrier on the bare face is 1.87 eV. Made ten times faster both ways, it raises the growth a few cycles later from 0.046 to 0.24, the most of 10 tried that pile up no residue. Over the last 20 of 200 more cycles the mean growth is 0.24 with that haste, and 0.046 without."}}, "optB88-vdW": {"outcomes": {"50 to 150 °C": "no growth of RuAl", "175 to 275 °C": "self-limited growth, off the film's composition", "300 to 650 °C": "unlimited growth, off the film's composition"}, "°C": [100, 150, 200, 250, 300, 350, 400], "Ru in a cycle": [0, 0.047, 2.2, 4.1, 4.8, 5.9, 11], "Al in a cycle": [0, 0, 0, 0, 0, 0.049, 0.13], "Ru from the precursor alone": [0, 0, 0.008, 0.19, 1.3, 2.2, 8.2], "at_150_°C_where_the_cycles_give_no_growth": {"left_on_each_nm2": {"RuCl4*": 3.2, "AlCl4*": 3.1, "H*": 0.18}, "most_limiting_step": "Cl* + H* → HCl*, in the dose and purge of H2. Its barrier on the bare face is 1.63 eV. Made ten times faster both ways, it raises the growth a few cycles later from 0.047 to 0.16, the most of 10 tried that pile up no residue. Over the last 20 of 200 more cycles the mean growth is 0.16 with that haste, and 0.047 without."}}, "RPBE": {"outcomes": {"50 °C": "no growth of RuAl", "75 to 150 °C": "self-limited growth, off the film's composition", "175 °C": "no growth of RuAl", "200 to 425 °C": "self-limited growth, off the film's composition", "450 to 650 °C": "unlimited growth, off the film's composition"}, "°C": [100, 150, 200, 250, 300, 350, 400], "Ru in a cycle": [0.21, 0.3, 0.16, 1.4, 1.8, 1.9, 2.0], "Al in a cycle": [0, 0, 0, 0, 0, 0, 0], "Ru from the precursor alone": [0, 0, 0, 0, 0, 0, 0.078], "at_50_°C_where_the_cycles_give_no_growth": {"left_on_each_nm2": {"H*": 5.7, "AlCl4*": 3.1, "RuCl4*": 3.0}, "most_limiting_step": "Cl* + H* → HCl*, in the dose and purge of H2. Its barrier on the bare face is 1.49 eV. Made ten times faster both ways, it raises the growth a few cycles later from 0.0077 to 0.04, the most of 9 tried that pile up no residue. Over the last 20 of 200 more cycles the mean growth is 0.04 with that haste, and 0.0077 without."}}, "rev-vdW-DF2, if every adsorbate crowds every other": {"50 to 175 °C": "no growth of RuAl", "200 to 275 °C": "self-limited growth, off the film's composition", "300 to 650 °C": "unlimited growth, off the film's composition"}, "rev-vdW-DF2, if a metal atom can join or leave the film with one halogen, as at a kink": {"50 to 150 °C": "no growth of RuAl", "175 to 275 °C": "self-limited growth, off the film's composition", "300 to 650 °C": "unlimited growth, off the film's composition"}}, "one_simulated_cycle": {"about": "Cycle 3 of rev-vdW-DF2's simulation at 225 °C, on each nm². Only the largest amounts are given.", "doses": [{"dose": "RuCl4", "gases_given_off_less_taken_up": {"RuCl4(g)": -3.1, "Cl2(g)": 2.0, "[RuCl4]2(g)": -0.038, "HCl(g)": 0.023}, "left_after_its_purge": {"AlCl4*": 3.1, "RuCl4*": 2.6, "Cl*": 1.2}, "change_in_solids": {"Ru(s)": 0.53}}, {"dose": "AlCl3", "gases_given_off_less_taken_up": {"RuCl4(g)": 0.059, "[AlCl3]2(g)": -0.0097}, "left_after_its_purge": {"AlCl4*": 3.1, "RuCl4*": 2.5, "Cl*": 1.6}, "change_in_solids": {"Ru(s)": 0.095}}, {"dose": "H2", "gases_given_off_less_taken_up": {"HCl(g)": 8.3, "H2(g)": -4.2, "AlCl3(g)": 0.019}, "left_after_its_purge": {"Cl*": 6.8, "AlCl3*": 2.8, "AlCl*": 0.24, "AlCl2*": 0.098}, "change_in_solids": {"Ru(s)": 2.5}}]}, "simulated_window_up_to_400_°C": {"rev-vdW-DF2": "none", "r²SCAN+rVV10": "none", "optB88-vdW": "none", "RPBE": "none", "agreement": "No functional has one.", "rev-vdW-DF2, if every adsorbate crowds every other": "none", "rev-vdW-DF2, if a metal atom can join or leave the film with one halogen, as at a kink": "none", "self-limited growth, without the window's other conditions": {"rev-vdW-DF2": "175 to 275 °C", "r²SCAN+rVV10": "200 to 375 °C", "optB88-vdW": "175 to 275 °C", "RPBE": "75 to 150 and 200 to 400 °C"}}}